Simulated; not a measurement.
{"formula": "AuSe6Br2", "space_group": "P-1", "property": "electric field gradients and quadrupole couplings", "method": {"name": "r²SCAN+rVV10", "program": "dft", "known_error": "These runs use the DFT code's usual PAW data, as the ground state did."}, "notes": ["The gradients are for atoms at rest. Vzz is the tensor's principal value of largest size. A coupling is the size of eQVzz/h, for the isotope's tabulated quadrupole moment Q (Stone, IAEA, INDC(NDS)-0833, 2021). A site's number counts its element's sites in the structure's order.", "Spin–orbit coupling is left out, which can move the gradients at and beside Au. In our tests it moved some heavy elements' by next to nothing, and Bi's in Bi₂Se₃ by over half.", "The gradients are those of the magnetic state, whose order, uneven filling of the orbitals or slight distortion can give a site a gradient or an asymmetry that the structure's symmetry forbids. Where it makes a site's atoms differ, the largest is given. An NQR line leaves out the hyperfine field of that order, which would split it.", "The remaining notes are on the crystal's structure and ground state.", "A non-collinear magnetic order, of which none was calculated, may be lower.", "r²SCAN+rVV10 can choose the wrong magnetic order, or give one to a crystal that really has none."], "caution": "The crystal's structure or ground state is in some doubt; see the notes after the results.", "structure": {"cell": {"a": 4.299, "b": 7.752, "c": 8.038, "alpha": 66.51, "beta": 87.55, "gamma": 83.39}, "sites": [["Au", "1a", 0, 0, 0], ["Se", "2i", 0.0752, 0.516, 0.7634], ["Se", "2i", 0.1637, 0.7223, 0.2888], ["Se", "2i", 0.1562, 0.2231, 0.4809], ["Br", "2i", 0.429, 0.8392, 0.8493]], "relaxed_in": "r²SCAN+rVV10", "starting_structure": "a calculated one, made by putting other elements into a structure from the Materials Project or the Crystallography Open Database and relaxing it with the learned potential PET-OMat"}, "values": {"sites": {"Au": {"Vzz_1e21_V_per_m2": 15.7, "asymmetry": 0.76, "Vzz_axis": "at 89° to its shortest bond (to Se)", "isotope": "197Au", "quadrupole_coupling_size_MHz": 208, "highest_NQR_line_MHz": 113}, "Se1": {"Vzz_1e21_V_per_m2": -65.1, "asymmetry": 0.28}, "Se2": {"Vzz_1e21_V_per_m2": -34.9, "asymmetry": 0.4}, "Se3": {"Vzz_1e21_V_per_m2": -66.6, "asymmetry": 0.24}, "Br": {"Vzz_1e21_V_per_m2": 34.0, "asymmetry": 0.09, "isotope": "79Br", "quadrupole_coupling_size_MHz": 254, "highest_NQR_line_MHz": 127}}}, "ground_state": {"method": "r²SCAN+rVV10", "program": "dft", "energy_above_hull_meV_per_atom": 27, "magnetic_order": "antiferromagnetic"}, "notes_on_the_results": {"notes": ["By Löwdin's projections in the DFT code, Au's d orbitals hold 9.57 electrons, and dxy + dx²−y² − (dxz + dyz)/2 − dz² is −0.29, with z along the axis of Vzz. These counts move charge from anions to cations, so they compare only between sites with like neighbours, and to about 0.03 electron. A positive imbalance makes Vzz more positive, but uneven p orbitals, which aren't counted, often outweigh it.", "The gradient at Au is less sure than the known error says. Those of linear gold(I) were 11 to 38% too small, and those of square-planar gold(III) up to 1.9 mm/s off, most of all where the measured one is near zero.", "The remaining notes are on the crystal's structure and ground state.", "In r²SCAN+rVV10, a gap as narrow as this crystal's is often half the real one, or less."]}, "run_times": {"this_property": ["r²SCAN+rVV10 single point with electric field gradients (18 atoms, 180 k-points, spin-polarised): 60 s on 16 vCPUs (Intel Xeon).", "r²SCAN+rVV10 single point (18 atoms, 180 k-points, spin-polarised): 2.7 min on 16 vCPUs (Intel Xeon).", "Together these used 59 vCPU-minutes."]}}